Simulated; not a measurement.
{"material": "amorphous SiO₂/largely crystalline HfO₂ with an oxide layer of 75% B and 25% Pm", "family": "dipole layers between amorphous silica and largely crystalline hafnia", "design": {"dopant": "B", "codopant": "Pm", "share": 25}, "added_cations_1e14_per_cm2": {"B": 5.44, "Pm": 1.81}, "method": "Learned potentials made this structure. NEP89 quenched the two films, and PET-MAD relaxed them, and then, with every mass set to 25 u, melted the middle of the stack at 5000 K, held it at 3200 K for 4.5 ps, cooled it to 1400 K in 9 ps and then to 100 K, and relaxed it. r²SCAN in our DFT code at 500 eV (PAW, Γ point, dipole correction) then relaxed it for up to 12 steps, towards 0.12 eV/Å. Atoms tagged 0 stayed where the potentials put them, and those tagged 2 moved as one body. The undoped stacks' and crystalline oxides' values were calculated beforehand in our DFT code, with the same PAW files. A threshold shift is the vacuum step of a blank, which is the same stack with a layer of HfO₂, less this stack's. The learned potential is poor for open 4f shells, so it melted La in place of Pm, and only the DFT relaxation tells the two apart. There Pm is trivalent, with its 4f electrons held in the core, so their levels are left out of the gap.", "check_against_measurements": "This method missed its check: for six elements, differences between mean shifts were 0.32 V off, where 0.25 was allowed and predicting no change gives 0.44. That supports a large change's direction, and not its size. The other quantities are unchecked. No measured shift was compared for B. No measured shift was compared for Pm.", "limits": "There is no silicon channel, gate metal or fixed charge, and the layer was put at the interface by hand. The potentials have no explicit long-range electrostatics. PET-MAD's energies favour large dipoles more than r²SCAN's do, so it probably exaggerates differences between layers. The slab's free faces can set its gap. The melt's height is fixed by an assumed volume for each oxide, which the added thickness mostly repeats.", "note": "This is one small glass. Its step scatters from glass to glass by 0.6 to 1.2 V, depending on the layer, so only the mean of many is a prediction. A state's shares are as our DFT code divides it among the atoms, and another division would give other shares.", "caution": "Some of these results are doubtful; see the notes after them.", "zero_of_the_shifts": "The blank only adds HfO₂ to HfO₂, which should shift nothing, yet its vacuum step lies 0.26 ± 0.05 V from that of the stack with no layer, for an unknown cause. So the zero of these shifts is unsure by about that much, and those from the blank were mostly more negative than the measured ones.", "threshold_shift_of_all_cells_V": {"mean": -0.311, "standard_error": 0.077, "cells": 128, "mean_from_the_stack_with_no_layer": -0.047}, "r2SCAN": {"vacuum_step_hafnia_less_silica_eV": -1.63, "slab_gap_eV": 3.875, "highest_filled_state_shares": {"O": 0.94, "Si": 0.01, "Hf": 0.0, "Pm": 0.02, "B": 0.02}, "lowest_empty_state_shares": {"O": 0.39, "Si": 0.0, "Hf": 0.61, "Pm": 0.0, "B": 0.0}, "threshold_shift_V": -0.21, "largest_force_left_eV_per_angstrom": 0.085, "dopants": {"B": {"effective_coordination_number": 2.93, "oxygen_bond_angstrom": 1.373, "share_of_its_oxygens_on_Si": 0.24, "share_of_its_oxygens_on_Hf": 0.53}, "Pm": {"effective_coordination_number": 3.72, "oxygen_bond_angstrom": 2.253, "share_of_its_oxygens_on_Si": 0.12, "share_of_its_oxygens_on_Hf": 0.38}}, "Si_O_Si_bridges": 44, "oxygens_on_one_Si": 8, "O_O_bonds": 0}, "structure_from_the_learned_potentials": {"cell_angstrom": [10.5, 10.5, 29.0], "elements": "O Si O Si O O Si Si O Si O Si O O O O Si O O O O Si Si O O O Si O O O O O Si O O O O Si O O O O Si O O Si Si Si O O O Si O O Si O O O O O O Si Si O O O O O Si Si Si Si O Hf O O Hf O O O Hf Hf O O O Hf O Hf O Hf O O Hf O O O O Hf O O O O O Hf Hf O O Hf Hf O O Hf Hf O Hf O O Hf O O O O O O O O Hf O Hf O Hf O O O O O O Hf O O O Hf Hf Hf O O Pm O B B O B O O Pm O O B O O B O B O", "tags": "00111000011111000101011110011001010101110110101111110011011000000000001111222222211212111121222212111111212122222222212111122221112212121111211111111111111111111111", "positions_angstrom": [[10.264, 2.8, 5.489], [2.263, 7.018, 7.034], [4.621, 5.264, 12.974], [6.585, 0.387, 12.117], [4.156, 8.927, 9.959], [3.798, 2.827, 8.278], [10.419, 5.594, 7.529], [8.931, 3.667, 5.998], [3.517, 6.931, 6.03], [5.871, 6.096, 13.685], [4.602, 1.124, 10.128], [3.786, 2.503, 9.85], [7.824, 4.316, 11.586], [2.627, 0.796, 12.412], [2.628, 7.058, 8.614], [5.298, 7.05, 7.854], [6.586, 6.3, 8.447], [7.766, 0.112, 13.23], [7.691, 7.498, 8.512], [8.811, 6.589, 10.669], [1.378, 5.684, 6.85], [8.115, 1.482, 14.07], [3.756, 0.684, 13.577], [9.121, 2.578, 10.052], [0.526, 0.364, 10.977], [4.754, 1.205, 6.337], [3.985, 2.627, 6.674], [6.444, 9.854, 10.863], [0.82, 2.73, 12.247], [5.816, 10.239, 8.308], [1.142, 0.468, 6.119], [3.314, 9.931, 14.47], [9.658, 3.0, 8.559], [3.904, 2.109, 14.311], [2.437, 2.69, 6.126], [2.23, 4.645, 12.108], [10.167, 6.987, 8.306], [7.485, 5.829, 11.191], [4.273, 3.831, 10.696], [5.166, 0.344, 12.843], [7.506, 3.908, 5.212], [1.685, 8.462, 10.633], [5.224, 10.142, 9.824], [3.308, 9.922, 7.429], [8.876, 2.456, 12.965], [5.055, 7.336, 6.267], [0.613, 9.557, 10.031], [9.071, 7.531, 9.371], [6.4, 5.801, 9.974], [6.976, 1.81, 11.397], [9.612, 8.936, 9.933], [3.683, 5.052, 11.627], [1.452, 8.335, 6.526], [1.031, 9.946, 8.526], [3.036, 7.751, 10.026], [2.253, 2.19, 10.198], [5.306, 8.948, 6.044], [3.587, 6.534, 10.951], [6.876, 6.575, 12.501], [5.923, 6.235, 5.402], [10.247, 4.506, 8.711], [1.723, 9.815, 7.104], [6.281, 4.722, 5.973], [6.855, 5.044, 7.462], [4.933, 3.802, 6.045], [8.547, 2.899, 7.381], [9.44, 5.187, 6.308], [0.447, 2.175, 7.974], [0.943, 2.064, 6.405], [4.836, 10.209, 7.002], [1.552, 1.522, 11.487], [8.271, 2.774, 11.455], [8.261, 3.285, 16.452], [0.537, 9.225, 18.306], [0.595, 6.366, 23.725], [0.589, 8.808, 23.786], [9.344, 2.42, 23.364], [2.34, 6.415, 21.766], [4.09, 6.365, 23.723], [2.341, 1.168, 21.782], [2.34, 7.661, 23.355], [5.263, 3.355, 15.034], [7.801, 2.414, 19.365], [9.341, 9.14, 21.973], [3.493, 4.255, 16.067], [5.843, 2.42, 23.364], [4.095, 0.364, 20.085], [5.933, 1.212, 19.634], [4.33, 8.027, 16.594], [2.207, 6.502, 19.676], [5.838, 6.419, 21.766], [6.718, 2.154, 14.459], [0.594, 5.003, 22.248], [2.341, 3.886, 21.967], [7.592, 8.808, 23.788], [0.592, 3.565, 23.783], [7.592, 10.459, 20.167], [9.341, 7.664, 23.357], [5.374, 3.114, 19.323], [2.942, 8.033, 18.524], [5.305, 8.24, 18.765], [2.67, 2.807, 18.54], [9.945, 2.108, 17.574], [9.32, 6.426, 19.515], [4.091, 10.255, 22.264], [0.559, 10.383, 20.142], [9.344, 6.416, 21.769], [0.689, 3.806, 18.311], [7.593, 10.256, 22.267], [5.843, 3.891, 21.969], [7.593, 1.123, 23.741], [2.342, 2.418, 23.364], [0.591, 10.255, 22.265], [9.345, 3.886, 21.965], [7.595, 5.002, 22.246], [0.595, 1.121, 23.741], [4.09, 8.806, 23.785], [9.372, 1.189, 19.58], [4.093, 1.12, 23.74], [6.53, 4.987, 14.637], [4.093, 5.547, 20.01], [9.319, 4.869, 18.204], [0.503, 2.42, 19.803], [5.843, 9.144, 21.977], [7.595, 3.565, 23.779], [5.842, 1.172, 21.782], [5.841, 7.662, 23.355], [0.519, 7.673, 19.62], [7.398, 9.165, 18.155], [9.236, 10.156, 18.181], [4.091, 5.002, 22.248], [2.34, 9.141, 21.974], [7.561, 5.192, 20.064], [9.342, 1.167, 21.783], [2.246, 5.283, 18.14], [7.59, 6.368, 23.719], [1.922, 0.052, 17.979], [2.253, 1.134, 19.582], [0.578, 5.18, 20.085], [6.263, 0.24, 17.955], [4.091, 3.563, 23.78], [7.276, 3.922, 18.186], [4.118, 4.161, 18.1], [5.988, 6.542, 19.708], [0.607, 8.367, 16.421], [5.658, 3.225, 16.93], [2.412, 7.995, 14.9], [9.28, 7.631, 17.68], [9.106, 2.201, 16.49], [4.182, 8.163, 17.981], [7.669, 7.715, 19.623], [2.171, 4.692, 15.771], [1.028, 4.004, 16.222], [5.323, 7.353, 14.6], [9.474, 4.796, 14.79], [9.516, 6.932, 15.368], [0.034, 4.859, 12.891], [5.57, 7.917, 15.874], [2.009, 5.8, 15.026], [9.107, 1.35, 15.381], [9.923, 7.595, 16.435], [6.718, 8.324, 16.393], [1.009, 4.093, 12.408], [5.888, 5.492, 18.024]]}, "structure_after_r2SCAN": {"cell_angstrom": [10.5, 10.5, 29.0], "elements": "O Si O Si O O Si Si O Si O Si O O O O Si O O O O Si Si O O O Si O O O O O Si O O O O Si O O O O Si O O Si Si Si O O O Si O O Si O O O O O O Si Si O O O O O Si Si Si Si O Hf O O Hf O O O Hf Hf O O O Hf O Hf O Hf O O Hf O O O O Hf O O O O O Hf Hf O O Hf Hf O O Hf Hf O Hf O O Hf O O O O O O O O Hf O Hf O Hf O O O O O O Hf O O O Hf Hf Hf O O Pm O B B O B O O Pm O O B O O B O B O", "tags": "00111000011111000101011110011001010101110110101111110011011000000000001111222222211212111121222212111111212122222222212111122221112212121111211111111111111111111111", "positions_angstrom": [[10.264, 2.8, 5.489], [2.263, 7.018, 7.034], [4.628, 5.107, 12.923], [6.641, 0.239, 12.041], [4.154, 8.887, 9.962], [3.798, 2.827, 8.278], [10.419, 5.594, 7.529], [8.931, 3.667, 5.998], [3.517, 6.931, 6.03], [5.888, 5.92, 13.625], [4.608, 1.08, 10.123], [3.783, 2.451, 9.836], [7.762, 4.235, 11.542], [2.735, 0.567, 12.248], [2.628, 7.058, 8.614], [5.298, 7.05, 7.854], [6.586, 6.3, 8.447], [7.87, -0.042, 13.091], [7.691, 7.498, 8.512], [8.81, 6.518, 10.641], [1.378, 5.684, 6.85], [8.157, 1.32, 13.948], [3.797, 0.408, 13.462], [9.131, 2.547, 10.038], [0.513, 0.32, 10.979], [4.754, 1.205, 6.337], [3.985, 2.627, 6.674], [6.496, 9.759, 10.759], [0.98, 2.566, 12.398], [5.816, 10.239, 8.308], [1.142, 0.468, 6.119], [3.307, 9.658, 14.321], [9.658, 3.0, 8.559], [3.939, 1.836, 14.198], [2.437, 2.69, 6.126], [2.207, 4.568, 12.012], [10.167, 6.987, 8.306], [7.482, 5.764, 11.158], [4.287, 3.776, 10.663], [5.244, 0.078, 12.795], [7.506, 3.908, 5.212], [1.67, 8.418, 10.612], [5.221, 10.098, 9.808], [3.308, 9.922, 7.429], [8.893, 2.382, 12.909], [5.055, 7.336, 6.267], [0.606, 9.522, 10.023], [9.067, 7.506, 9.374], [6.386, 5.774, 9.957], [6.981, 1.707, 11.371], [9.606, 8.904, 9.947], [3.667, 4.984, 11.578], [1.452, 8.335, 6.526], [1.031, 9.946, 8.526], [3.033, 7.718, 10.034], [2.249, 2.14, 10.2], [5.306, 8.948, 6.044], [3.586, 6.488, 10.948], [6.867, 6.496, 12.473], [5.923, 6.235, 5.402], [10.247, 4.506, 8.711], [1.723, 9.815, 7.104], [6.281, 4.722, 5.973], [6.855, 5.044, 7.462], [4.933, 3.802, 6.045], [8.547, 2.899, 7.381], [9.44, 5.187, 6.308], [0.447, 2.175, 7.974], [0.943, 2.064, 6.405], [4.836, 10.209, 7.002], [1.613, 1.403, 11.49], [8.25, 2.708, 11.415], [8.298, 3.079, 16.261], [0.473, 8.972, 18.15], [0.547, 6.103, 23.538], [0.542, 8.545, 23.6], [9.296, 2.157, 23.177], [2.292, 6.152, 21.579], [4.042, 6.102, 23.536], [2.294, 0.905, 21.595], [2.293, 7.398, 23.168], [5.259, 3.143, 14.844], [7.75, 2.155, 19.128], [9.293, 8.877, 21.786], [3.458, 4.025, 15.881], [5.796, 2.157, 23.177], [4.038, 0.111, 19.902], [5.873, 0.968, 19.441], [4.344, 7.89, 16.522], [2.169, 6.24, 19.495], [5.79, 6.156, 21.578], [6.74, 1.949, 14.333], [0.546, 4.739, 22.061], [2.294, 3.623, 21.78], [7.544, 8.545, 23.601], [0.544, 3.301, 23.596], [7.542, 10.207, 19.979], [9.293, 7.401, 23.17], [5.315, 2.861, 19.13], [2.894, 7.797, 18.366], [5.25, 8.025, 18.716], [2.617, 2.555, 18.332], [9.956, 1.887, 17.416], [9.281, 6.176, 19.341], [4.044, 9.991, 22.077], [0.514, 10.135, 19.955], [9.296, 6.153, 21.582], [0.67, 3.566, 18.128], [7.545, 9.993, 22.08], [5.795, 3.627, 21.782], [7.545, 0.859, 23.554], [2.294, 2.154, 23.178], [0.544, 9.991, 22.078], [9.298, 3.623, 21.778], [7.547, 4.739, 22.059], [0.547, 0.858, 23.554], [4.042, 8.543, 23.598], [9.338, 0.971, 19.404], [4.045, 0.857, 23.553], [6.574, 4.78, 14.52], [4.044, 5.288, 19.831], [9.292, 4.631, 18.039], [0.472, 2.182, 19.643], [5.795, 8.881, 21.79], [7.547, 3.302, 23.592], [5.794, 0.909, 21.595], [5.793, 7.399, 23.168], [0.485, 7.419, 19.459], [7.382, 8.946, 18.054], [9.202, 9.947, 18.006], [4.044, 4.739, 22.061], [2.293, 8.878, 21.786], [7.512, 4.925, 19.878], [9.295, 0.904, 21.596], [2.216, 5.052, 17.94], [7.542, 6.104, 23.532], [1.877, -0.22, 17.792], [2.21, 0.882, 19.378], [0.556, 4.922, 19.9], [6.191, -0.02, 17.783], [4.043, 3.3, 23.594], [7.253, 3.694, 17.979], [4.081, 3.907, 17.9], [5.946, 6.279, 19.535], [0.539, 8.106, 16.246], [5.648, 2.998, 16.74], [2.479, 7.808, 15.068], [9.252, 7.407, 17.554], [9.133, 1.99, 16.326], [4.159, 7.977, 17.903], [7.629, 7.448, 19.478], [2.152, 4.515, 15.575], [0.976, 3.846, 16.009], [5.292, 7.128, 14.568], [9.501, 4.542, 14.663], [9.414, 6.615, 15.278], [-0.015, 4.681, 12.752], [5.575, 7.706, 15.805], [2.046, 5.639, 14.856], [9.152, 1.131, 15.24], [9.86, 7.321, 16.289], [6.736, 8.051, 16.326], [1.034, 3.956, 12.376], [5.837, 5.261, 17.842]]}, "notes_on_the_results": {"known_limit": "Where our DFT code holds a lanthanide's 4f shell in the core, it uses pslibrary's PAW files with an added f projector. That projector was set by agreement with VASP, so a repeat in VASP isn't wholly independent. "}, "run_times": ["melt and quench of 2 cells with the learned potential PET-MAD, 64 runs (164 atoms): 3,337 to 7,454 s each on 4 vCPUs (AMD EPYC).", "r²SCAN relaxation in our DFT code, 128 runs (164 atoms): 127 to 736 s each on 16 vCPUs (AMD EPYC, Intel Xeon).", "HSE06 single point in our DFT code, 4 runs (164 atoms): 388 to 731 s each on 16 vCPUs (AMD EPYC, Intel Xeon)."]}